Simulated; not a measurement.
{"formula": "K2Zn2MnS4", "space_group": "C2/m", "property": "magnetic ground state among collinear orders", "method": {"name": "r²SCAN", "program": "dft", "known_error": "On insulators without a U in our tests, it told rightly whether a magnet has a net moment or is an antiferromagnet in 124 of 135, missed measured ordered moments by 0.4 μB on average, and gave an order to 9 of 22 that really have none. Its competing phases and elements may have used any of our builds. Put on one zero, their energies agreed within 0.13 meV per atom in nine of ten, but about one magnetic run in fifty ended in another state."}, "notes": ["The moments are spins alone, and a site's is that within a sphere whose radius is about 0.4 of its atom's shortest bond.", "A label such as S2 counts that element's sites, in the structure's order."], "caution": "Some of these results are doubtful; see the notes after them.", "values": {"magnetic_order": "antiferromagnetic", "kind_of_order_is_decided_in_this_method": true, "net_moment_μB_per_formula_unit": 0.0, "site_moments_μB": {"Mn": [4.4, -4.4], "S2": [0.05, -0.05]}, "list_of_orders": [{"order": "the ground state's order (spins opposed in none of the Mn–Mn pairs at 3.81 Å, all at 7.35 Å and all at 7.75 Å)", "energy_meV_per_magnetic_atom": -3.3}, {"order": "spins opposed in none of the Mn–Mn pairs at 3.81 Å, none at 7.35 Å and all at 7.75 Å", "energy_meV_per_magnetic_atom": -2.2}, {"order": "spins opposed in none of the Mn–Mn pairs at 3.81 Å, all at 7.35 Å and none at 7.75 Å", "energy_meV_per_magnetic_atom": -1.2}, {"order": "parallel spins", "energy_meV_per_magnetic_atom": 0}, {"order": "spins opposed in all of the Mn–Mn pairs at 3.81 Å, all at 7.35 Å and half at 7.75 Å", "energy_meV_per_magnetic_atom": 11.8}]}, "structure": {"cell": {"a": 15.022, "b": 3.807, "c": 7.348, "beta": 108.2}, "sites": [["K", "4i", 0.1232, 0, 0.537], ["Zn", "4i", 0.3297, 0, 0.0141], ["Mn", "2a", 0, 0, 0], ["S", "4i", 0.211, 0, 0.1828], ["S", "4i", 0.4789, 0, 0.2188]], "relaxed_in": "r²SCAN", "starting_structure": "a calculated one from the Alexandria database"}, "ground_state": {"method": "r²SCAN", "program": "dft", "energy_above_hull_meV_per_atom": 40}, "notes_on_the_results": {"notes": ["By their coarse meshes of k-points, the list's energies can be several meV off.", "Spins are parallel out to 3.81 Å, and opposed in all of the Mn–Mn pairs at 7.35 Å and in none at 7.61 Å.", "This is the lowest state found from six collinear starts. The list's distances and energies, per Mn, are from rougher runs with fewer k-points, on the structure relaxed from parallel spins. With the full k-points, and relaxed only where that promised a gain, this state lies 3.3 meV per Mn below parallel spins. Relaxing this order promised next to no gain, so its structure is the one to which the parallel start relaxed. The list leaves out further states, from +12.2 up.", "Without a U, the gap in r²SCAN of a compound with moments on an open d shell can be several times too narrow."]}}